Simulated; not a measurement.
{"formula": "Rb2BiNpO6", "space_group": "Fm-3m", "property": "spin–orbit splittings at the band edges", "method": {"name": "r²SCAN with spin–orbit coupling", "program": "dft", "known_error": "In our tests on 11 semiconductors with no atom heavier than tellurium, r²SCAN's split-off energies were typically 5% under the measured ones (in Carrier and Wei, arXiv:cond-mat/0403409), while its gaps are usually too narrow, and its spin splittings have had only one test against measurement (Sakano et al., arXiv:1205.3005)."}, "notes": ["The bands, and so the gap, were made self-consistent with spin–orbit coupling, with no atom moved.", "The crystal has an inversion, which with time reversal keeps every level twofold, so no band's spins are split.", "The remaining notes are on the crystal's structure and ground state.", "Where empty 5f levels set the gap, that in r²SCAN can be far narrower than a hybrid functional's, and we haven't tested it against measurement.", "With spin–orbit coupling a gap in r²SCAN is usually too narrow, so it needn't be nearer the real one than the gap without."], "values": {"r²SCAN_gap_without_the_coupling_eV": 0.86, "r²SCAN_gap_with_the_coupling_eV": 0.7, "valence_top_at": "L", "conduction_bottom_at": "X", "valence_spin_splitting_meV": 0, "valence_spin_splitting_coefficient_α_eV_Å": 0, "conduction_spin_splitting_meV": 0, "conduction_spin_splitting_coefficient_α_eV_Å": 0}, "structure": {"cell": {"a": 8.726}, "sites": [["Rb", "8c", 0.25, 0.25, 0.25], ["Bi", "4a", 0, 0, 0], ["Np", "4b", 0.5, 0.5, 0.5], ["O", "24e", 0.2682, 0, 0]], "relaxed_in": "r²SCAN", "starting_structure": "a calculated one from the Alexandria database"}, "ground_state": {"method": "r²SCAN", "program": "dft", "energy_above_hull_meV_per_atom": 31, "magnetic_order": "none"}, "notes_on_the_results": {"notes": ["Without the coupling, neither edge is a threefold level that lies clear of the other bands, so no split-off energy is given."]}, "run_times": {"this_property": ["r²SCAN+SOC single point with band energies (10 atoms, 5×5×5 k-mesh, with a search for the band edges over many further k-points): 17 s on 16 vCPUs (AMD EPYC)."]}}